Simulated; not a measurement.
{"formula": "C6H10INO2", "space_group": "P-1", "property": "refractive index and optical absorption", "method": {"name": "r²SCAN+rVV10 by independent particles, moved to HSE06's gap, without excitons, local fields, phonons or spin–orbit coupling", "program": "dft", "known_error": "In our tests on three crystals of molecules or rare-gas atoms the refractive index was 6 to 9% too high, partly because their relaxed cells are denser than the measured ones."}, "notes": ["Local fields, which are strong in a molecule or a molecular ion, would lower the index most along its bonds, and can halve the birefringence, though they hardly changed a carbonate's. If p, d or f levels of I form a band edge, spin–orbit coupling mixes them, which can brighten a weak or forbidden transition, though not one that parity forbids, and can shrink the spread between polarisations.", "The onsets rest on HSE06's gap, which is too narrow in such crystals, and leave out excitons, which lower a real edge and so take back much of that error, or reverse it. In our two tests, that gap lay 0.3 and 0.4 eV above the measured edge of absorption.", "Coordinates of k are in the reciprocal axes of the conventional cell.", "The remaining notes are on the crystal's structure and ground state.", "In a crystal of molecules, the gap in r²SCAN+rVV10 was typically 35 to 45% narrower than by G₀W₀ in our tests.", "With spin–orbit coupling a gap in r²SCAN+rVV10 is usually too narrow, so it needn't be nearer the real one than the gap without."], "caution": "Some of these results are doubtful; see the notes after them.", "values": {"refractive_index_at_long_wavelengths": 1.71, "electronic_permittivity": 2.94, "refractive_index_at_589_nm": 1.74, "refractive_index_at_589_nm_by_polarisation": {"at 18° from b": 1.61, "at 40° from c": 1.73, "at 50° from a": 1.86}, "birefringence_at_long_wavelengths": 0.226, "birefringence_at_589_nm": 0.25, "abbe_number": 39, "onset_of_direct_absorption_at_1_per_μm_eV": 4.94, "onset_above_band_gap_eV": 0.08, "onset_of_direct_absorption_at_10_per_μm_eV": 5.77, "direct_absorption_at_589_nm_per_μm": 0, "efficiency_of_an_ideal_solar_cell_0.5_μm_thick_by_direct_absorption_percent": 0.0}, "structure": {"cell": {"a": 5.821, "b": 6.458, "c": 11.766, "alpha": 101.34, "beta": 91.92, "gamma": 114.35}, "sites": [["C", "2i", 0.0135, 0.1669, 0.2937], ["C", "2i", 0.0376, 0.7088, 0.7957], ["C", "2i", 0.0785, 0.9659, 0.2403], ["C", "2i", 0.1268, 0.3164, 0.4951], ["C", "2i", 0.2223, 0.9159, 0.6388], ["C", "2i", 0.2412, 0.8681, 0.8958], ["H", "2i", 0.0775, 0.5656, 0.7499], ["H", "2i", 0.0781, 0.1702, 0.8228], ["H", "2i", 0.1154, 0.8879, 0.3089], ["H", "2i", 0.1872, 0.9937, 0.9506], ["H", "2i", 0.2464, 0.0282, 0.1954], ["H", "2i", 0.2847, 0.7678, 0.9505], ["H", "2i", 0.3223, 0.1055, 0.6567], ["H", "2i", 0.352, 0.8392, 0.6554], ["H", "2i", 0.3947, 0.4172, 0.3841], ["H", "2i", 0.4153, 0.9678, 0.8613], ["O", "2i", 0.123, 0.8304, 0.5164], ["O", "2i", 0.2505, 0.4165, 0.5917], ["N", "2i", 0.205, 0.3314, 0.3899], ["I", "2i", 0.3118, 0.4776, 0.1305]], "relaxed_in": "r²SCAN+rVV10", "starting_structure": "a measured one from the Crystallography Open Database"}, "ground_state": {"method": "r²SCAN+rVV10", "program": "dft", "energy_above_hull_meV_per_atom": 184, "magnetic_order": "none"}, "notes_on_the_results": {"notes": ["Every transition is moved up by 0.90 eV, which makes the least direct gap 4.87 eV, as in HSE06. That is also its band gap, to within 0.02 eV.", "The transition across r²SCAN+rVV10's least direct gap, at the zone-boundary point k = (0.5, −0.5, 0.5), is forbidden or nearly so: its Kane energy 2|p|²/m is under 0.01 eV. The first transition at that point whose mean Kane energy is 1 eV or more lies 1.41 eV higher.", "Some polarisation reaches 1 per μm at 4.91 eV, and at 5.28 eV all of them do, a spread of 0.37 eV. The first polarisation lies at 45° from c and the last at 42° from c, 88° apart.", "Up to 12 eV, the mean ε₂, smoothed by 0.1 eV, has 5 peaks, of which the lowest in energy and the most prominent are 0.53 at 5.2 eV, 3.3 at 6.7 eV, 3.0 at 7.6 eV and 3.1 at 8.8 eV.", "Spin–orbit coupling, which is left out, narrows the least direct gap by 0.16 eV, and may move the onsets by as much.", "The remaining notes are on the crystal's structure and ground state.", "Its volume ends 7% smaller than in the measured structure from which it began. The calculation leaves out thermal and zero-point expansion."]}, "run_times": {"this_property": ["HSE06 single point with band energies (40 atoms, 18 k-points, bands at 7 k-points): 21 s on 16 vCPUs (Intel Xeon).", "r²SCAN+rVV10 single point with independent-particle optics (40 atoms, 60 k-points, 164 bands, k·p interpolation between the k-points): 46 s on 16 vCPUs (Intel Xeon).", "r²SCAN+rVV10 single point with independent-particle optics (40 atoms, 60 k-points, 1 k-point for the optics, 61 empty bands): 24 s on 16 vCPUs (AMD EPYC).", "Together these used 24 vCPU-minutes."]}}